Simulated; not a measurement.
{"formula": "GaCrCl2F", "space_group": "P4/mmm", "property": "altermagnetism and spin splitting", "method": {"name": "r²SCAN+U (U = 1 eV on Cr)", "program": "dft", "known_error": "Its classing of a given order agreed with a second analysis for all 137 antiferromagnets in our tests, so it is as sure as the calculated order and structure."}, "notes": ["These values belong to the calculated collinear order, which may well not be the real one, and another order would have others.", "The remaining notes are on the crystal's structure and ground state.", "In our tests on five chlorides and bromides, the gap in r²SCAN with a U was up to 1.5 eV too narrow. We have tested no fluoride, whose gap may be several eV too narrow.", "r²SCAN+U can choose the wrong magnetic order, or give one to a crystal that really has none."], "caution": "The crystal's structure or ground state is in some doubt; see the notes after the results.", "values": {"is_altermagnet": false, "largest_spin_moment_within_a_sphere_μB": 3.04}, "structure": {"cell": {"a": 5.131, "c": 3.884}, "sites": [["Ga", "1a", 0, 0, 0], ["Cr", "1d", 0.5, 0.5, 0.5], ["Cl", "2e", 0, 0.5, 0.5], ["F", "1c", 0.5, 0.5, 0]], "relaxed_in": "r²SCAN+U (U = 1 eV on Cr)", "starting_structure": "a calculated one from the Alexandria database"}, "ground_state": {"method": "r²SCAN+U", "program": "dft", "energy_above_hull_meV_per_atom": 115, "magnetic_order": "antiferromagnetic", "kind_of_order_is_decided_in_this_method": false}, "notes_on_the_results": {"notes": ["In the calculated order, spins are opposed in all of the Cr–Cr pairs at 3.88 Å and in half at 5.13 Å. The real crystal's pattern can be another.", "It isn't an altermagnet, since a translation takes one spin's atoms to the other's, which makes the two spins' bands the same at every k-point. None of the orders that were searched is one.", "The remaining notes are on the crystal's structure and ground state.", "The magnetic order is in doubt, since the runs that ranked the orders may have filled the orbitals differently.", "In its magnetic order, a distortion strains the crystal by up to 0.8%, which is averaged out in the structure that is given."]}}